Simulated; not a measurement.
{"formula": "Pb4Zr3TiO12", "space_group": "P1", "property": "point defect", "of": {"defect": "Gd on Pb's site", "site": ["Pb", "1a", 0, 0, 0]}, "method": {"name": "r²SCAN supercell at one k-point, searched from several starting structures in PBEsol, corrected for its size, and set against HSE06's band edges, with the 4f electrons of Gd held in the core, as many as Gd³⁺ has, but put in the valence for a final correction to the energy", "program": "VASP 6.6.1, with our DFT code for the band edges and the permittivity, and pydefect 0.10.1 for the correction", "known_error": "This sort of defect wasn't checked systematically, but donors' levels deeper than 0.1 eV were 0.4 eV from measured ones on average, and anion vacancies' 0.6 eV; any level at which the 4f shell of Gd gains or loses an electron is missing, and so is any charge that needs one; formation energies were 0.5 eV off for Schottky and Frenkel pairs, nearly all in halides, and a like calculation of neutral oxygen vacancies was 0.8 eV off. The correction for Gd's 4f electrons hasn't been checked against measurement."}, "notes": ["Only the nearest neighbours are listed, so longer bonds may be left out. In such a compound of Pb and Ti, HSE06's gap may be too wide as well as too narrow, and the levels' depths err with it. The edges' error also passes into the formation energies of charged states, and of those with a shallow or localised carrier.", "The remaining notes are on the crystal's structure and ground state.", "In a wide-gap oxide of Ti, V, Nb, Ta, Mo or W, the gap in r²SCAN is typically 0 to 15% below the measured edge of absorption, by our tests.", "With spin–orbit coupling a gap in r²SCAN is usually too narrow, so it needn't be nearer the real one than the gap without."], "caution": "Some of these results are doubtful; see the notes after them.", "values": {"host_band_gap_eV": 3.97, "stable_charges": [1, 0], "further_charges_may_be_stable": true, "transition_levels": [{"charges": "+1/0", "above_valence_band_eV": 3.21, "below_conduction_band_eV": 0.76, "kind": "electron localised at the defect"}], "formation_energy_with_fermi_level_at_valence_band_top_eV": {"+1": -1.64, "0": 1.57}, "formation_energy_with_fermi_level_in_mid_gap_eV": 0.35, "growth_for_these_energies": {"favours_the_defect": "most", "chemical_potentials_from_elements_at_0_K_eV": {"Gd": -5.8, "Pb": 0.0}, "in_equilibrium_with": ["the phases into which the crystal would decompose, in its place", "elemental Pb", "solid PbO from the Materials Project", "solid PbTiO₃ from the Materials Project", "solid Gd₂TiO₅ from the Materials Project"]}, "unpaired_electrons_outside_4f_shells": {"+1": 0, "0": 1}, "capture_of_a_carrier": {"charge_before": 0, "captures": "hole", "zero_phonon_line_eV": 3.21, "relaxation_energy_eV": 0.83, "mean_phonon_energy_meV": 71, "huang_rhys_factor": 11.6, "classical_barrier_to_nonradiative_capture_eV": 1.71, "emission_peak_if_radiative_eV": 2.38, "emission_width_at_300_K_eV": 0.61}}, "structure": {"cell": {"a": 5.81, "b": 5.876, "c": 10.075, "alpha": 73.4, "beta": 90.15, "gamma": 60.12}, "sites": [["Pb", "1a", 0, 0, 0], ["Pb", "1a", 0.2376, 0.5019, 0.7444], ["Pb", "1a", 0.4798, 0.0087, 0.476], ["Pb", "1a", 0.7277, 0.5178, 0.2364], ["Zr", "1a", 0.1369, 0.6946, 0.3721], ["Zr", "1a", 0.6442, 0.6903, 0.8777], ["Zr", "1a", 0.892, 0.1885, 0.6255], ["Ti", "1a", 0.3901, 0.1994, 0.1219], ["O", "1a", 0.0122, 0.8871, 0.5159], ["O", "1a", 0.0321, 0.3847, 0.0228], ["O", "1a", 0.0361, 0.3901, 0.4848], ["O", "1a", 0.2971, 0.8864, 0.7402], ["O", "1a", 0.3059, 0.9024, 0.2602], ["O", "1a", 0.3111, 0.3876, 0.2541], ["O", "1a", 0.5038, 0.9061, 0.0148], ["O", "1a", 0.5144, 0.39, 0.5116], ["O", "1a", 0.5263, 0.3901, -0.0004], ["O", "1a", 0.7748, 0.9036, 0.2382], ["O", "1a", 0.8227, 0.8853, 0.7706], ["O", "1a", 0.82, 0.3858, 0.7708]], "relaxed_in": "r²SCAN", "starting_structure": "a calculated one from the Materials Project"}, "ground_state": {"method": "r²SCAN", "program": "our DFT code", "energy_above_hull_meV_per_atom": 35, "magnetic_order": "none"}, "notes_on_the_results": {"notes": ["Charges from +1 to −1 were calculated, in a supercell of 60 atoms whose images lie 10.1 Å apart. There, at one mean-value k-point, away from Γ, VASP relaxed twelve defect structures with PBEsol, and then, with r²SCAN, the best at each charge that the defect held. A relaxation stops, often at its first step in the second functional, once it is predicted to gain under 4 meV more in the first or 8 meV in the second, and that gain is counted. One that runs out of steps may have up to 50 meV left. The size correction (after Kumagai and Oba) uses a static permittivity of 36 to 136 by axis. Of three sites it is on the one that is lowest at a charge of +1, by 0.03 and 0.11 eV in PBEsol. Its other charges were started only there, and on another site its levels may differ. Of the four sites that Pb has, only three were calculated.", "Aligned by the mean electrostatic potential, HSE06's valence-band top lies 0.44 eV below r²SCAN's, and its conduction-band bottom 0.37 eV above r²SCAN's, whose gap is 3.17 eV with the supercell's settings. These values leave out spin–orbit coupling, which narrows the ground state's gap by 0.10 eV. Unless it is said below, a deep level stays put while those edges move, so its depth changes by that edge's shift.", "At the level (+1/0) the electron is localised on a single Ti (one with 6 O neighbours). Its energy is taken from the orbital that it fills, in the distorted cell with that orbital empty, since r²SCAN would spread it out, and moves with the conduction-band bottom from r²SCAN to HSE06. It isn't known whether the defect can turn negative, since no starting structure put a second electron into the first one's distortion.", "At a charge of +1, it has 7 O at 2.32 to 2.74 Å, where Pb had 7 O at 2.43 to 2.91 Å. At a charge of 0 the defect has the localised electron. 86% of its orbital is on one Ti. The Ti's 6 bonds to O, of 1.88 to 2.15 Å, change by between −0.02 and +0.19 Å.", "These energies put the crystal 35 meV per atom above its competing phases of other formulas, so it is taken as level with them, which narrows the chemical potentials' range or fixes them.", "At a charge of 0 the defect can capture a hole from the valence-band top, which frees 3.21 eV. The atoms then move, by 3.3 amu^½ Å in mass-weighted distance, and give 0.83 eV to phonons, so the emission peaks at 2.38 eV. Of that relaxation, 0.30 eV is the correction for the cell's size, mostly for the ions' polarisation beyond it. The motion and its forces are only those within the cell. By the forces that set off that motion, the phonons' mean energy is 71 meV, and so the Huang–Rhys factor is 12. That makes the band 0.57 eV wide at half its height in the cold, and 0.61 eV at 300 K. The two states' parabolas cross 1.7 eV up, which is the classical barrier to capture without light. Any error in HSE06's gap passes into these energies. Stiff modes rule the phonons' mean energy, so the Huang–Rhys factor is a lower bound. This isn't the light of a transition within Gd's own d or f shells, which wasn't calculated. The hole is taken from its band's edge, though by this method it first traps itself in this crystal, by perhaps 0.26 eV, which would lower the zero-phonon line by as much. In our tests in GaN, this method's emission peaks were 0.15 to 0.9 eV too low.", "The 4f electrons of Gd are held in the core, so any band edge, level or trapping that they would bring is left out. But the competing phases have those electrons in the valence. So VASP repeated the finished supercell that way at a charge of +1, with the atoms held and seven more unpaired electrons, and likewise the ferromagnetic metal. That moved the formation energy by +0.26 eV at +1, which the energies here include. The change at +1 is taken to hold at a charge of 0 too, where Gd's own state is much the same. At a charge of −1 the extra electrons spread widely from each of the search's usual starting structures that settled in PBEsol, whose conduction band lies too low. So four distorted starting structures were relaxed again at a k-point where that band lies 0.13 eV higher. None gave a settled structure with those electrons localised in the gap. A DX centre isn't ruled out.", "By this method an electron also traps itself in the perfect crystal, by 0.60 eV, so no more than the rest of its depth binds it to the defect.", "O₂ is taken as no richer than at 1000 K and 1 bar, and all else is at 0 K. With the Fermi level less than 1.64 eV above the valence-band top its energy is below zero, so it would form until it had pushed the Fermi level back.", "Another form of this crystal is 4 meV per atom lower, so this one may be unstable to a distortion that this supercell can't hold."]}, "run_times": {"this_property": ["Our DFT code, r²SCAN single point (20 atoms, 32 k-points): 38 s on 4 vCPUs (Intel Xeon).", "Our DFT code, HSE06 single point with band energies (20 atoms, 24 k-points, bands at 3 k-points): 2.1 min on 16 vCPUs (AMD EPYC).", "Our DFT code, r²SCAN single point with band energies (20 atoms, 75 k-points, bands at 4 k-points): 14 s on 16 vCPUs (AMD EPYC).", "Our DFT code, r²SCAN DFPT Γ-point phonons, permittivity and Born charges with their ground state (20 atoms, 32 k-points, further k-points of its own for the field's response): 1.8 min on 16 vCPUs (AMD EPYC).", "Our DFT code, r²SCAN DFPT Γ-point phonons with their ground state (20 atoms, 140 k-points): 4.0 min on 16 vCPUs (AMD EPYC).", "pydefect, finite-size charge corrections, 20 runs: 1 to 4 s each on 4 vCPUs (AMD EPYC), summing to 43 s.", "Its runs, timed or not, include those on the perfect crystal, and any on an element, but not those behind its hull of competing phases."]}}